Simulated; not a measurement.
{"formula": "Rb4TlLa3S8", "space_group": "R-3m", "property": "band gap", "method": {"name": "HSE06, without phonons or spin–orbit coupling, but for the values that name the coupling", "program": "dft", "known_error": "In our tests on 150 semiconductors to which it gave 1 to 4 eV, HSE06 missed the measured gap by 0.3 eV on average, and was up to about 1 eV too narrow in ionic ones."}, "notes": ["Whether the gap is direct is left open, since the calculated cell is nearly 4 copies of a smaller one, whose bands it folds together.", "The change that spin–orbit coupling makes to the gap is from HSE06 made self-consistent with it."], "structure": {"cell": {"a": 8.45, "c": 22.925}, "sites": [["Rb", "3a", 0, 0, 0], ["Rb", "9e", 0.5, 0, 0], ["Tl", "3b", 0, 0, 0.5], ["La", "9d", 0.5, 0, 0.5], ["S", "6c", 0, 0, 0.2339], ["S", "18h", 0.1622, 0.8378, 0.5671]], "relaxed_in": "r²SCAN+rVV10", "starting_structure": "a calculated one from the Alexandria database"}, "values": {"band_gap_eV": 1.16, "gap_type": null, "least_direct_gap_eV": null, "band_gap_with_spin_orbit_eV": 1.17}, "ground_state": {"method": "r²SCAN+rVV10", "program": "dft", "energy_above_hull_meV_per_atom": 54, "band_gap_eV": 0.73, "band_gap_with_spin_orbit_eV": 0.7, "magnetic_order": "none"}, "run_times": {"this_property": ["HSE06 single point with band energies (16 atoms, 50 k-points, bands at 2 k-points): 48 s on 16 vCPUs (Intel Xeon).", "HSE06 single point (16 atoms, 2×2×2 k-mesh): 19 s on 16 vCPUs (Intel Xeon).", "HSE06+SOC single point (16 atoms, 2×2×2 k-mesh): 41 s on 16 vCPUs (Intel Xeon).", "Together these used 29 vCPU-minutes."]}}